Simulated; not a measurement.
{"formula": "Li2IrO3", "space_group": "C2/m", "property": "relaxed structure and ground state", "method": {"name": "AM05", "program": "VASP 6.6.1", "in_general": "The crystal is relaxed with density functional theory in VASP, a plane-wave PAW code, using AM05, a GGA functional, with spin. DFT starts from a learned potential's guess (PET-MAD or PET-OMat) where that lies near the starting structure, and from the starting structure too where the guess goes far. A few collinear magnetic orders are tried wherever a moment survives, and the relaxation keeps the starting symmetry unless such an order lowers it. All this is at 0 K, for perfectly ordered crystals, without zero-point energy, spin–orbit coupling, a Hubbard U or long-range dispersion forces. VASP gives the energies, forces and stresses, and our own optimiser moves the atoms and the cell, with the stress corrected for the finite cutoff."}, "caution": "Some of these results are doubtful; see the notes after them.", "structure": {"cell": {"a": 5.299, "b": 8.406, "c": 5.161, "beta": 110.44}, "sites": [["Li", "2a", 0, 0, 0], ["Li", "2d", 0, 0.5, 0.5], ["Li", "4g", 0, 0.3374, 0], ["Ir", "4h", 0, 0.1553, 0.5], ["O", "4i", 0.2579, 0, 0.7594], ["O", "8j", 0.2567, 0.175, 0.282]], "relaxed_in": "AM05", "starting_structure": "a calculated one from the Open Quantum Materials Database", "before_relaxation": {"space_group": "C2/m", "cell": {"a": 5.083, "b": 8.891, "c": 5.096, "beta": 109.39}, "sites": [["Li", "2a", 0, 0, 0], ["Li", "2d", 0, 0.5, 0.5], ["Li", "4g", 0, 0.3411, 0], ["Ir", "4h", 0, 0.1682, 0.5], ["O", "4i", 0.2366, 0, 0.7368], ["O", "8j", 0.2483, 0.1704, 0.2579]]}}, "values": {"volume_Å3_per_atom": 8.98, "density_g_per_cm3": 7.83, "band_gap_eV": 0.25, "least_direct_gap_eV": 0.28, "magnetic_order": "none"}, "notes_on_the_results": {"notes": ["Relaxed Li₂IrO₃: space group C2/m, 12 atoms in the primitive cell, 8.98 Å³ per atom, 7.83 g/cm³", "Neighbours: Li1 has 6 O (2 at 2.14 and 4 at 2.18 Å) [LiO₆ octahedron, angles 85 to 95°]. Li2 has 6 O (4 at 2.02 and 2 at 2.15 Å) [LiO₆ octahedron, angles 87 to 93°]. Li3 has 6 O (2 at 1.99, 2 at 2.11 and 2 at 2.26 Å) [LiO₆ octahedron, uneven bonds, angles 84 to 99°]. Ir has 6 O (2 at 1.99, 2 at 2.02 and 2 at 2.05 Å) and 1 Ir at 2.61 Å [IrO₆ octahedron, angles 80 to 100°]. O1 has 4 Li (2 at 1.99, 1 at 2.14 and 1 at 2.15 Å) and 2 Ir at 2.02 Å. O2 has 2 Ir at 1.99 and 2.05 Å and 4 Li at 2.02 to 2.26 Å. The shortest Li–Li distance is 2.73 Å and Li–Ir 2.89 Å.", "Elemental O couldn't be calculated in AM05, so there is no formation energy.", "Magnetism: no moments.", "This is the lowest state found from 14 collinear starts. On the structure to which parallel spins first relaxed, rougher runs with fewer k-points give the states these energies in meV per Ir, by the share of Ir–Ir pairs that are opposed: none at 2.90 Å, none at 3.00 Å and half at 5.12 Å (0.5 μB on Ir), −1.3; parallel (0.5 μB on Ir), 0; none at 2.90 Å, all at 3.00 Å and all at 5.12 Å (0.4 μB on Ir), +7.1; none at 2.90 Å, all at 3.00 Å and half at 5.12 Å (0.4 μB on Ir), +8.1. With each relaxed and with the full k-points, none of them lies lower. The list leaves out further states, from +16.8 up.", "With fewer k-points, parallel spins kept moments of up to 0.5 μB, which their final run lost.", "Band gap (AM05): 0.25 eV, indirect, from a point near k = (0.4, 0.01, −0.57) to the zone-boundary point k = (0.5, 0.5, −0.5). The least direct gap is 0.28 eV, at the zone-boundary point k = (0.5, 0.5, −0.5). Here k is in the reciprocal axes of the conventional cell."]}, "run_times": {"this_calculation": ["VASP, AM05 single point, 9 runs (12 atoms): from 27 s (135 k-points, light settings) to 3.2 min (8×8×8 k-mesh, spin-polarised) on 16 vCPUs, summing to 9.6 min.", "VASP, AM05 single point, 16 runs (spin-polarised): from 68 s (24 atoms, 80 k-points, light settings) to 7.6 min (24 atoms, 252 k-points) on 32 vCPUs, summing to 57 min.", "The learned potential PET-OMat, finite-difference Hessian to precondition DFT's relaxation, 4 runs: from 9 s (12 atoms) to 13 s (24 atoms) on 4 vCPUs (AMD EPYC), summing to 44 s.", "VASP, AM05 relaxation, 3 runs (12 atoms, spin-polarised): from 4.7 min (192 k-points, 4 steps) to 31 min (8×8×8 k-mesh, 12 steps) on 16 vCPUs (AMD EPYC), summing to 61 min.", "VASP, AM05 relaxation, 2 runs (24 atoms, 90 k-points, spin-polarised, 5 steps): 11 to 13 min each on 32 vCPUs (Intel Xeon).", "VASP, AM05 single point with band energies (12 atoms, 216 k-points, bands at 360 k-points): 2.3 min on 16 vCPUs (AMD EPYC).", "Together these used 63 vCPU-hours."]}}